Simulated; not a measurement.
{"formula": "Mg3SbN", "space_group": "Pm-3m", "property": "spin–orbit splittings at the band edges", "method": {"name": "r²SCAN with spin–orbit coupling", "program": "dft", "known_error": "In our tests on 11 semiconductors with no atom heavier than tellurium, r²SCAN's split-off energies were typically 5% under the measured ones (in Carrier and Wei, arXiv:cond-mat/0403409), while its gaps are usually too narrow, and its spin splittings have had only one test against measurement (Sakano et al., arXiv:1205.3005)."}, "notes": ["The bands, and so the gap, were made self-consistent with spin–orbit coupling, with no atom moved.", "The crystal has an inversion, which with time reversal keeps every level twofold, so no band's spins are split.", "The remaining notes are on the crystal's structure and ground state.", "The gap in r²SCAN is typically 20 to 30% too narrow, by our tests.", "With spin–orbit coupling a gap in r²SCAN is usually too narrow, so it needn't be nearer the real one than the gap without."], "structure": {"cell": {"a": 4.344}, "sites": [["Mg", "3c", 0, 0.5, 0.5], ["Sb", "1a", 0, 0, 0], ["N", "1b", 0.5, 0.5, 0.5]], "relaxed_in": "r²SCAN", "starting_structure": "a calculated one from the Materials Project"}, "values": {"r²SCAN_gap_without_the_coupling_eV": 1.22, "r²SCAN_gap_with_the_coupling_eV": 1.08, "valence_top_at": "Γ", "conduction_bottom_at": "M", "valence_split_off_energy_eV": 0.45, "valence_spin_splitting_meV": 0, "valence_spin_splitting_coefficient_α_eV_Å": 0, "conduction_spin_splitting_meV": 0, "conduction_spin_splitting_coefficient_α_eV_Å": 0}, "measured": ["Measured on Mg3SbN (Pm-3m): smallest direct gap 1.3 eV (film, 295 K, optical absorption onset)."], "ground_state": {"method": "r²SCAN", "program": "dft", "energy_above_hull_meV_per_atom": 0, "magnetic_order": "none"}, "notes_on_the_results": {"notes": ["Without the coupling, the valence edge at Γ is a threefold level. With it, the edge there is fourfold, counting spins, and a twofold level lies 453 meV lower, which is the split-off energy.", "Without the coupling, the conduction edge isn't a threefold level that lies clear of the other bands, so it gets no split-off energy."]}, "run_times": {"this_property": ["r²SCAN+SOC single point with band energies (5 atoms, 108 k-points, with a search for the band edges over many further k-points): 4 s on 16 vCPUs (AMD EPYC)."]}}